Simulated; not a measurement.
{"material": "amorphous Zr₄₃Ti₂₉Hf₁₅Al₁₃ oxide", "family": "amorphous high-κ oxides", "design": {"base": "Zr", "second": "Hf", "second_percent": 15, "third": "Ti", "third_percent": 29, "fourth": "Al", "fourth_percent": 13, "nitrogen": 0}, "nominal_atomic_percent": {"Al": 4.43, "Hf": 5.11, "O": 65.93, "Ti": 9.88, "Zr": 14.65}, "method": "One cell of this glass, which learned potentials quenched from the melt and DFT then relaxed. One cell's values scatter about the glass's. Springs kept the hot anions from pairing. So fast a quench leaves more disorder than a real glass has, and the composition may really crystallise or unmix. VASP then calculated the cells in r²SCAN+rVV10 at one k-point, without spin. A cell counts as relaxed if no force is over 0.15 eV/Å. A learned potential proposes how the ions follow a strain or a field, and directions in which it slides are pinned. That can leave one cell's modulus a fifth too high. The moduli are Voigt's averages, an upper bound. Neighbours are counted within 1.32 times the cation's usual distance to its three nearest anions, and their means are over the cations. The mean bond length averages each kind of bond's median. The formation energy is from the elements' crystals and molecules, whose runs had their own cutoff and k-meshes, with no correction. The electrons' responses are plain r²SCAN's. The spectrum is of independent electrons on a finer mesh, with the empty bands raised by HSE06's shift. Tauc's line is fitted where α is 30,000 to 200,000 per cm, and no gap is given where it ends well below the cells' lowest transitions. The index is at 633 nm, from ε∞ in a finite field, with that spectrum's dispersion.", "check_against_measurements": {"summary": "Against measurements on dense films and bulk glasses of oxides and oxynitrides, this method's mean error, and its root-mean-square error in a change, were: density 1% low and 5% (45 cases); Young's modulus 18% low and 21% (29 cases); index 1% high and 3% (34 cases); dielectric constant κ 3% low and 37% (76 cases); Tauc gap 13% low and 23% (31 cases, and 1 with no value). Over amorphous materials of all sorts, they were 1% high and 2% for 50 bond lengths, and 1% high and 13% for 53 coordination numbers. No formation energy or thermal conductivity was compared.", "properties": {"density": {"bar": "met", "least_change_taken_as_resolved": "12%"}, "Young's modulus": {"bar": "missed, with an error in a change of 21% (23% among films), against a bar of 11% and 64% for predicting no change", "least_change_taken_as_resolved": "26%"}, "refractive index": {"bar": "missed, with an error in a change of 4.1% among films, against a bar of 3.5% and 19% for predicting no change", "least_change_taken_as_resolved": "7%"}, "dielectric constant κ": {"bar": "missed, with an error in a change of 37% (45% among films), against a bar of 15% and 90% for predicting no change", "least_change_taken_as_resolved": "57%"}, "Tauc gap": {"bar": "missed, with an error in a change of 23%, against a bar of 9% and 39% for predicting no change", "least_change_taken_as_resolved": "26%"}, "mean bond length": {"bar": "missed, with an error in a change of 2.7% among films, against a bar of 2% and 22% for predicting no change", "least_change_taken_as_resolved": "4%"}, "mean coordination number": {"bar": "missed, with an error in a change of 13% (15% among films), against a bar of 10% and 69% for predicting no change", "least_change_taken_as_resolved": "17%"}}}, "known_limit": "In the comparison with measurements, five of nine films with much La or Zr had a calculated κ of 1.6 to 1.8 times the measured one, though two of LaLuO₃ had a third too little. So a rise in κ that comes from adding either may not be real.", "atoms_in_the_cell": {"Al": 4, "Hf": 5, "O": 66, "Ti": 10, "Zr": 15}, "density_g_per_cm3": 5.436, "youngs_modulus_gpa": 130.181, "mean_coordination": 5.882, "mean_bond_length_angstrom": 2.038, "formation_energy_ev_per_atom": -3.513, "bulk_modulus_gpa": 115.913, "shear_modulus_gpa": 49.581, "failures": [], "structure_from_the_learned_potential": {"cubic_cell_side_angstrom": 10.614, "positions_angstrom": {"Al": [[1.922, 10.352, 5.279], [0.791, 0.811, 2.241], [4.992, 0.411, 5.271], [2.836, 6.373, 8.717]], "Hf": [[4.093, 2.318, 3.03], [3.821, 9.709, 2.569], [1.286, 2.601, 4.555], [8.219, 3.195, 7.52], [7.722, 2.06, 3.905]], "O": [[6.446, 4.221, 7.739], [4.554, 1.35, 6.698], [5.283, 6.411, 1.077], [0.84, 5.208, 2.647], [5.525, 9.681, 8.901], [9.974, 2.851, 3.779], [9.111, 8.854, 2.234], [7.818, 3.85, 2.955], [4.638, 7.044, 5.75], [7.561, 8.629, 0.136], [8.193, 0.117, 3.63], [3.117, 9.415, 6.666], [9.116, 5.627, 4.416], [2.656, 2.597, 8.539], [2.225, 6.5, 6.947], [8.951, 4.972, 7.002], [2.707, 6.278, 4.326], [4.772, 2.582, 10.037], [6.952, 6.709, 6.536], [6.692, 6.558, 9.311], [5.718, 1.696, 4.152], [1.857, 10.351, 1.323], [8.063, 0.472, 10.161], [0.159, 7.694, 3.827], [4.825, 3.916, 2.092], [0.395, 9.509, 5.995], [8.487, 3.171, 9.607], [10.415, 0.372, 8.262], [10.235, 7.054, 6.904], [2.795, 6.301, 0.007], [1.854, 8.185, 8.835], [0.761, 1.729, 10.119], [2.523, 3.726, 0.488], [6.745, 1.757, 8.329], [2.437, 8.854, 4.318], [10.421, 9.205, 10.203], [6.704, 4.26, 0.421], [4.364, 7.446, 8.518], [6.357, 10.063, 6.156], [1.385, 5.194, 8.95], [3.114, 3.506, 4.302], [1.849, 2.18, 2.54], [9.929, 3.988, 1.073], [9.86, 0.695, 1.416], [3.784, 8.985, 10.535], [8.347, 6.008, 1.601], [3.32, 0.64, 4.274], [4.053, 4.334, 6.586], [6.574, 7.206, 3.396], [0.603, 7.123, 1.119], [2.839, 7.989, 2.069], [5.64, 4.847, 4.346], [7.013, 1.545, 1.707], [10.447, 3.073, 7.72], [8.068, 2.176, 5.845], [5.69, 9.399, 1.624], [4.053, 0.968, 1.532], [0.596, 0.315, 3.929], [8.396, 8.318, 5.221], [2.688, 0.169, 9.1], [8.586, 9.062, 8.003], [5.059, 9.528, 4.165], [9.654, 5.957, 9.955], [1.53, 1.357, 6.182], [4.272, 5.041, 8.881], [0.972, 4.257, 5.538]], "Ti": [[1.066, 1.793, 8.004], [4.023, 5.024, 4.998], [2.956, 7.676, 5.719], [8.56, 4.706, 0.105], [3.627, 9.375, 8.492], [1.55, 6.976, 3.068], [9.676, 4.515, 3.062], [9.959, 0.456, 10.209], [5.791, 6.02, 7.936], [8.719, 6.541, 5.929]], "Zr": [[9.75, 9.376, 4.197], [4.306, 4.752, 0.266], [7.097, 10.359, 7.966], [6.293, 8.154, 5.046], [0.451, 5.122, 7.175], [10.547, 8.919, 7.849], [0.999, 5.12, 0.364], [1.86, 8.537, 0.276], [9.195, 7.619, 0.657], [6.454, 5.395, 2.552], [7.584, 10.202, 1.627], [5.599, 8.033, 10.488], [2.782, 1.669, 10.565], [6.787, 2.271, 10.445], [4.653, 2.89, 7.844]]}}, "structure_relaxed_by_dft": {"cubic_cell_side_angstrom": 10.604, "positions_angstrom": {"Al": [[1.926, 10.354, 5.289], [0.778, 0.786, 2.233], [5.002, 0.429, 5.269], [2.845, 6.363, 8.694]], "Hf": [[4.114, 2.316, 3.034], [3.787, 9.7, 2.578], [1.286, 2.582, 4.517], [8.212, 3.198, 7.52], [7.742, 2.061, 3.9]], "O": [[6.435, 4.225, 7.728], [4.534, 1.343, 6.699], [5.273, 6.407, 1.081], [0.834, 5.177, 2.647], [5.525, 9.675, 8.903], [9.956, 2.837, 3.748], [9.113, 8.832, 2.239], [7.804, 3.852, 2.951], [4.61, 7.063, 5.698], [7.567, 8.637, 0.144], [8.176, 0.101, 3.641], [3.097, 9.408, 6.663], [9.099, 5.634, 4.409], [2.648, 2.59, 8.542], [2.238, 6.469, 6.923], [8.933, 4.977, 7.003], [2.674, 6.271, 4.314], [4.759, 2.586, 10.043], [6.921, 6.726, 6.544], [6.728, 6.535, 9.35], [5.73, 1.712, 4.163], [1.858, 10.302, 1.356], [8.053, 0.477, 10.137], [0.169, 7.686, 3.835], [4.819, 3.923, 2.086], [0.413, 9.487, 5.988], [8.475, 3.174, 9.598], [10.423, 0.36, 8.258], [10.229, 7.046, 6.889], [2.787, 6.304, 10.597], [1.869, 8.152, 8.818], [0.753, 1.718, 10.124], [2.52, 3.729, 0.486], [6.726, 1.772, 8.327], [2.455, 8.885, 4.293], [10.423, 9.183, 10.189], [6.688, 4.26, 0.419], [4.386, 7.434, 8.504], [6.354, 10.068, 6.164], [1.394, 5.178, 8.93], [3.091, 3.515, 4.257], [1.85, 2.154, 2.49], [9.905, 3.988, 1.06], [9.836, 0.667, 1.412], [3.782, 8.968, 10.513], [8.34, 6.005, 1.594], [3.313, 0.67, 4.278], [4.021, 4.29, 6.561], [6.58, 7.209, 3.398], [0.598, 7.097, 1.123], [2.844, 7.957, 2.066], [5.62, 4.845, 4.35], [7.018, 1.544, 1.715], [10.424, 3.074, 7.733], [8.076, 2.167, 5.845], [5.675, 9.386, 1.62], [4.06, 0.964, 1.534], [0.595, 0.33, 3.933], [8.387, 8.314, 5.232], [2.686, 0.167, 9.109], [8.586, 9.052, 7.995], [5.065, 9.553, 4.155], [9.647, 5.959, 9.928], [1.519, 1.365, 6.175], [4.267, 5.034, 8.856], [0.943, 4.228, 5.522]], "Ti": [[1.065, 1.798, 7.995], [3.995, 5.021, 4.992], [2.933, 7.682, 5.693], [8.541, 4.718, 0.087], [3.635, 9.379, 8.494], [1.53, 6.946, 3.046], [9.655, 4.515, 3.048], [9.947, 0.447, 10.187], [5.818, 6.026, 7.966], [8.697, 6.532, 5.931]], "Zr": [[9.744, 9.368, 4.202], [4.309, 4.748, 0.264], [7.104, 10.362, 7.972], [6.286, 8.172, 5.043], [0.455, 5.12, 7.155], [10.548, 8.892, 7.841], [0.992, 5.104, 0.342], [1.873, 8.5, 0.274], [9.198, 7.614, 0.645], [6.443, 5.399, 2.555], [7.583, 10.181, 1.642], [5.609, 8.036, 10.503], [2.774, 1.687, 10.586], [6.777, 2.273, 10.45], [4.649, 2.886, 7.842]]}}, "run_times": ["melt and quench on the learned potential PET-MAD-S 1.6 (with VASP's single points, to correct its pressure), 6 runs (97 to 100 atoms): 7,050 to 7,320 s each on 4 vCPUs (AMD EPYC).", "r²SCAN+rVV10 relaxation in VASP, 6 runs (97 to 100 atoms): 320 to 873 s each on 16 vCPUs (AMD EPYC).", "r²SCAN response to a field in VASP, 4 runs (97 to 100 atoms): 1,435 to 3,286 s each on 16 vCPUs (AMD EPYC, Intel Xeon).", "r²SCAN+rVV10 force constants in VASP, 4 runs (97 to 100 atoms): 649 to 1,382 s each on 16 vCPUs (AMD EPYC).", "r²SCAN+rVV10 elastic constants in VASP, 6 runs (97 to 100 atoms): 879 to 1,309 s each on 16 vCPUs (AMD EPYC, Intel Xeon).", "HSE06 levels in VASP, 4 runs (97 to 100 atoms): 227 to 291 s each on 16 vCPUs (AMD EPYC).", "r²SCAN optical spectrum in VASP, 4 runs (97 to 100 atoms): 719 to 991 s each on 16 vCPUs (AMD EPYC, Intel Xeon)."]}